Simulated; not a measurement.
{"material": "Hf0.25Zr0.75O2 with uncompensated vacancies on 1.56% of the O sites, stress-free", "series": ["Hf0.25Zr0.75O2 with n uncompensated anion vacancies, in a cell of 32 formula units, stress-free: the number n changes", "Fluorite oxides with 1 uncompensated anion vacancy, in a cell of 32 formula units, stress-free: the host changes"], "method": "Plane-wave PAW DFT in our DFT code, with static nuclei, in a neutral periodic cell of 32 formula units, Zr24Hf8O63. Structures were searched with the learned potential PET-MAD, which also proposed the steps, and relaxed on r²SCAN+rVV10's forces at the k-point (¼, ¼, ¼). Values in r²SCAN, PBEsol and LDA are each relaxed again in that functional, on its own lattice, and HSE06's are single points on the r²SCAN+rVV10 structures. Energies, gaps and charges are taken on four k-points that include Γ, after a search for lower electronic states, which also tries spin in the main method, and in the others if the gap is narrow. A gap is between the last filled and the first empty level there, a defect's included. The smooth cutoff is centred at 570 eV, or 510 eV in HSE06. The cell's edges are free and its angles held. The polar phase's long axis is a, its polar and spacer layers alternate along b, and its polar axis is c. Space groups are those of the pure oxides. The starting state was tested for a plateau by relaxing its atoms further, towards 0.001 eV/Å, and then its cell if they moved, and any fall of over 0.5 meV per formula unit was kept. The reversed states and any minimum on a route weren't tested so. The cations are in one fixed quasi-random arrangement. Coordinations are Hoppe's effective ones, with their weighted bond lengths. The dopants' and vacancies' sites aren't searched again in the reversed state, so it can differ in energy. Uniform reversal is a climbing elastic band on which the rows of anions along c are held in step, as is the ions' net shift along a and b. The atoms are otherwise free. A barrier is its top over the starting state. That top wasn't tested for a second unstable direction, so a lower way may lie beside it. The polarisation is half the charge that a reversal moves along c, by Berry phases. Those phases, and the images' and the reversed state's energies, are at (¼, ¼, ¼). The steepest slope is the field along c at which the band's own path would run downhill throughout. Nothing is relaxed in a field, so it only estimates the intrinsic coercive field. Real films switch by nuclei and moving walls, at lower fields. The free path holds no atoms, and its barrier depends on the cell's size. It was searched with PET-MAD, on which its way between the saddles rests. The other methods have only the saddle that is highest in the main one. PET-MAD would relax an uncompensated vacancy as a charged one, so it searched with those filled, and DFT refined the summits with them empty. So a path that begins at such a vacancy wasn't looked for.", "known_errors": ["The checks against measurements give mean differences, for r²SCAN+rVV10 unless another method is named. Our marks were set beforehand. A value's is in brackets, and changes between compositions or stresses have to be within 50% of their size, with 80% going the right way.", "The polarisation by the tetragonal route, against spontaneous ones inferred from Y-doped HfO2 films: 12% off on 3 values (mark 20%). This met our marks.", "That polarisation, against √3 times the remanent one of (111) HfO2 films with Ce, Y or Zr: 2.1 times as large on 5 values (mark 20%); the changes are 46% off; 2 of 2 go the right way. This missed our marks. A remanent value counts only the part of a film that is polar and switches.", "The steepest slope of a uniform reversal's energy against its polarisation, on the route where it's least, against the coercive fields along c of (111) HfO2 films with Ce, Y or Zr: 7.7 times as large on 5 values (mark 50%). This missed our marks. Films switch by nuclei and moving walls.", "Barriers have no measured values. Other dopants weren't checked, nor the effects of vacancies or strain.", "VASP's r²SCAN+rVV10 differs by 4% on 22 barriers (of 74 meV per formula unit on average).", "In undoped crystals, on 24 barriers (of 106 meV per formula unit on average), the differences from the RPA are 5% for r²SCAN+rVV10, 7% for r²SCAN, 5% for PBEsol, 9% for LDA and 12% for HSE06.", "The free path is searched twice, the second time harder, and the lower sound one is kept. ", "Our DFT code warns that the Berry phases' mesh is coarse, but 2×2×4 k-points changed 15 polarisations by 0.3% at most.", "Another quasi-random arrangement of the dopants changed 48 uniform barriers by 11% on average, and 37 meV per formula unit at most."], "starting_state": {"r²SCAN+rVV10": {"a_b_c_A": [5.26, 5.051, 5.064], "volume_per_cation_site_A3": 33.63, "by_element": {"Hf": {"coordination": 6.8, "bond_A": 2.133, "bader_charge_e": 2.73}, "Zr": {"coordination": 6.6, "bond_A": 2.145, "bader_charge_e": 2.64}, "O": {"coordination": 3.4, "bond_A": 2.14, "bader_charge_e": -1.35}}, "mean_anion_shifts_from_fluorite_A": {"tetragonal_along_a": 0.361, "polar_along_c": 0.297, "antipolar_along_c": 0.291}}, "gap_eV": {"r²SCAN+rVV10": 1.73, "HSE06": 2.36}}, "uniform_reversal": {"by the tetragonal structure": {"motion": "The threefold oxygens go back through their fluorite sites, and the same layers end polar.", "barrier_meV_per_formula_unit": {"r²SCAN+rVV10": 50.9, "r²SCAN": 49.6, "PBEsol": 49.8, "LDA": 47.4, "HSE06": 48.6}, "polarisation_uC_per_cm2": {"r²SCAN+rVV10": 54.8, "r²SCAN": 52.6, "PBEsol": 55.4, "LDA": 57.7}, "steepest_slope_as_a_field_there_and_back_MV_per_cm": {"r²SCAN+rVV10": [12.5, 12.6], "r²SCAN": [12.1, 12.2], "PBEsol": [12.1, 12.5], "LDA": [12.6, 13.0]}, "reversed_state's_energy_meV_per_formula_unit": {"r²SCAN+rVV10": 0.8, "r²SCAN": 0.8, "PBEsol": 0.7, "LDA": 0.9}, "r²SCAN+rVV10": {"tetragonal_minimum": "yes", "anions'_mean_travel_against_the_cations_A": 0.594, "effective_charge_of_an_anion_over_that_travel_e": -1.97, "images": {"charge_switched_uC_per_cm2": [0.0, 6.8, 14.1, 22.0, 31.1, 41.6, 54.3, 68.6, 78.9, 87.6, 95.3, 102.5, 109.6], "energy_meV_per_formula_unit": [0.0, 6.3, 23.4, 42.2, 50.4, 44.0, 37.8, 44.9, 50.8, 43.1, 24.9, 7.5, 0.8], "largest_force_left_eV_per_A": 0.07}}, "top": {"r²SCAN+rVV10": {"a_b_c_A": [5.225, 5.078, 5.083], "volume_per_cation_site_A3": 33.72, "by_element": {"Hf": {"coordination": 6.3, "bond_A": 2.122, "bader_charge_e": 2.73}, "Zr": {"coordination": 6.2, "bond_A": 2.138, "bader_charge_e": 2.65}, "O": {"coordination": 3.2, "bond_A": 2.134, "bader_charge_e": -1.35}}, "mean_anion_shifts_from_fluorite_A": {"tetragonal_along_a": 0.301, "polar_along_c": -0.121, "antipolar_along_c": -0.085}}, "gap_eV": {"r²SCAN+rVV10": 1.64, "HSE06": 2.3}}}, "with the layers changing roles": {"motion": "The spacer layers turn polar as the polar ones turn into spacers. Halfway is the Pbcn structure, or the tetragonal one where the antipolar shift vanishes.", "barrier_meV_per_formula_unit": {"r²SCAN+rVV10": 50.9, "r²SCAN": 49.6, "PBEsol": 49.8, "LDA": 47.4, "HSE06": 48.5}, "polarisation_uC_per_cm2": {"r²SCAN+rVV10": 54.4, "r²SCAN": 52.2, "PBEsol": 55.1, "LDA": 57.3}, "steepest_slope_as_a_field_there_and_back_MV_per_cm": {"r²SCAN+rVV10": [12.6, 10.4], "r²SCAN": [12.0, 9.8], "PBEsol": [13.3, 10.6], "LDA": [12.8, 11.1]}, "reversed_state's_energy_meV_per_formula_unit": {"r²SCAN+rVV10": 8.5, "r²SCAN": 8.5, "PBEsol": 7.6, "LDA": 6.8}, "antipolar_shift_near_halfway_A": {"r²SCAN+rVV10": 0.01, "r²SCAN": 0.0, "PBEsol": 0.0, "LDA": 0.0}, "r²SCAN+rVV10": {"anions'_mean_travel_against_the_cations_A": 0.58, "effective_charge_of_an_anion_over_that_travel_e": -2.0, "images": {"charge_switched_uC_per_cm2": [0.0, 1.7, 4.3, 7.9, 12.1, 18.3, 24.8, 31.0, 38.6, 45.3, 51.1, 56.6, 63.4, 70.5, 78.0, 83.3, 89.1, 95.7, 102.4, 108.8], "energy_meV_per_formula_unit": [0.0, 0.4, 2.6, 8.3, 18.3, 34.4, 46.9, 50.8, 47.0, 41.5, 38.7, 38.6, 41.4, 46.8, 50.5, 48.3, 40.3, 26.4, 13.4, 8.5], "largest_force_left_eV_per_A": 0.07}}, "top": {"r²SCAN+rVV10": {"a_b_c_A": [5.225, 5.078, 5.083], "volume_per_cation_site_A3": 33.72, "by_element": {"Hf": {"coordination": 6.3, "bond_A": 2.124, "bader_charge_e": 2.73}, "Zr": {"coordination": 6.2, "bond_A": 2.137, "bader_charge_e": 2.65}, "O": {"coordination": 3.2, "bond_A": 2.134, "bader_charge_e": -1.35}}, "mean_anion_shifts_from_fluorite_A": {"tetragonal_along_a": 0.301, "polar_along_c": 0.12, "antipolar_along_c": 0.085}}, "gap_eV": {"r²SCAN+rVV10": 1.62, "HSE06": 2.27}}}, "across the cation planes": {"motion": "The threefold oxygens go on through a plane of cations, by the Pbcm structure. That moves charge the opposite way to the other two routes.", "barrier_meV_per_formula_unit": {"r²SCAN+rVV10": 129.1, "r²SCAN": 143.9, "PBEsol": 132.8, "LDA": 125.7, "HSE06": 164.5}, "polarisation_uC_per_cm2": {"r²SCAN+rVV10": 65.8, "r²SCAN": 67.5, "PBEsol": 65.7, "LDA": 65.3}, "steepest_slope_as_a_field_there_and_back_MV_per_cm": {"r²SCAN+rVV10": [14.0, 14.0], "r²SCAN": [15.2, 15.1], "PBEsol": [14.7, 14.5], "LDA": [14.6, 14.4]}, "reversed_state's_energy_meV_per_formula_unit": {"r²SCAN+rVV10": 0.6, "r²SCAN": 0.6, "PBEsol": 0.4, "LDA": 0.5}, "r²SCAN+rVV10": {"anions'_mean_travel_against_the_cations_A": 0.692, "effective_charge_of_an_anion_over_that_travel_e": -2.03, "images": {"charge_switched_uC_per_cm2": [0.0, 8.4, 21.5, 41.2, 65.9, 76.8, 88.9, 102.0, 114.4, 124.5, 131.6], "energy_meV_per_formula_unit": [0.0, 8.6, 41.5, 96.4, 128.9, 122.5, 101.1, 66.6, 30.7, 7.1, 0.6], "largest_force_left_eV_per_A": 0.07}}, "top": {"r²SCAN+rVV10": {"a_b_c_A": [5.293, 5.013, 4.922], "volume_per_cation_site_A3": 32.65, "by_element": {"Hf": {"coordination": 6.2, "bond_A": 2.115, "bader_charge_e": 2.72}, "Zr": {"coordination": 6.0, "bond_A": 2.129, "bader_charge_e": 2.62}, "O": {"coordination": 3.1, "bond_A": 2.112, "bader_charge_e": -1.34}}, "mean_anion_shifts_from_fluorite_A": {"tetragonal_along_a": 0.381, "polar_along_c": 0.625, "antipolar_along_c": 0.625}}, "gap_eV": {"r²SCAN+rVV10": 2.03, "HSE06": 2.65}}}}, "easiest_uniform_route": {"r²SCAN+rVV10": "by the tetragonal structure or with the layers changing roles (within 2 meV)", "r²SCAN": "by the tetragonal structure or with the layers changing roles (within 2 meV)", "PBEsol": "by the tetragonal structure or with the layers changing roles (within 2 meV)", "HSE06": "with the layers changing roles or by the tetragonal structure (within 2 meV)"}, "lowest_free_path_found": {"search": "PET-MAD relaxed 14 paths, towards 3 reversed states. The one that was kept, by its r²SCAN+rVV10 top, began as the route by the tetragonal structure, taken as a moving front. It has 2 high summits in PET-MAD, of which r²SCAN+rVV10 refined 2.", "barrier_meV_per_formula_unit": {"r²SCAN+rVV10": 49.3, "PBEsol": 48.0, "LDA": 44.1, "HSE06": 47.5}, "r²SCAN+rVV10": {"barrier_eV_per_cell": 1.58, "barrier_over_the_lowest_uniform_one": 0.97, "rows_of_oxygen_at_the_top": {"under a fifth of the way": 0, "on their way": 8, "over four fifths of the way": 0}}, "top": {"r²SCAN+rVV10": {"a_b_c_A": [5.221, 5.077, 5.083], "volume_per_cation_site_A3": 33.69, "by_element": {"Hf": {"coordination": 6.3, "bond_A": 2.122, "bader_charge_e": 2.73}, "Zr": {"coordination": 6.3, "bond_A": 2.141, "bader_charge_e": 2.65}, "O": {"coordination": 3.2, "bond_A": 2.136, "bader_charge_e": -1.35}}, "mean_anion_shifts_from_fluorite_A": {"tetragonal_along_a": 0.299, "polar_along_c": -0.112, "antipolar_along_c": -0.079}}, "gap_eV": {"r²SCAN+rVV10": 1.66, "HSE06": 2.31}}}, "changes": {"from": "Hf0.25Zr0.75O2, stress-free", "the barrier to uniform reversal by the tetragonal structure, in meV per formula unit": {"r²SCAN+rVV10": -0.7, "r²SCAN": -0.9, "PBEsol": -0.1, "LDA": 0.1, "HSE06": -1.2, "methods_agree_on_the_sign": "too close to tell"}, "the barrier to uniform reversal with the layers changing roles, in meV per formula unit": "Not compared, as the two cases' bands pass by different structures halfway.", "the barrier to uniform reversal across the cation planes, in meV per formula unit": {"r²SCAN+rVV10": -9.5, "r²SCAN": -8.1, "PBEsol": -10.8, "LDA": -13.8, "HSE06": -8.1, "methods_agree_on_the_sign": "yes"}, "the barrier on the lowest free path found, in meV per formula unit": {"r²SCAN+rVV10": -1.8, "PBEsol": -1.3, "LDA": -1.6, "HSE06": -1.9, "methods_agree_on_the_sign": "too close to tell among these, but there is no value in r²SCAN", "note": "The two paths differ in kind, as only one has its rows in step at its top."}, "the polarisation that reverses by the tetragonal structure, in μC/cm²": {"r²SCAN+rVV10": 1.1, "r²SCAN": 0.8, "PBEsol": 1.0, "LDA": 1.2, "methods_agree_on_the_sign": "yes"}, "the polarisation that reverses across the cation planes, in μC/cm²": {"r²SCAN+rVV10": -1.1, "r²SCAN": -0.7, "PBEsol": -0.9, "LDA": -1.1, "methods_agree_on_the_sign": "yes"}}, "r²SCAN+rVV10_structure_at_the_top_by_the_tetragonal_structure": {"cell_A": [[10.449, 0.0, 0.0], [0.0, 10.156, 0.0], [0.0, 0.0, 10.166]], "fractional_positions": {"Hf": "0.9957 0.0039 0.0284; 0.0087 0.2469 0.7796; 0.2410 0.7469 0.5273; 0.5071 0.2470 0.2794; 0.5069 0.2458 0.7789; 0.4942 0.5031 0.0272; 0.7607 0.0065 0.7776; 0.7445 0.2479 0.0279", "Zr": "0.9951 0.0021 0.5262; 0.0055 0.2492 0.2765; 0.9919 0.5077 0.0325; 0.9945 0.5015 0.5259; 0.0002 0.7467 0.2719; 0.0074 0.7459 0.7787; 0.2546 0.0023 0.2773; 0.2564 0.0023 0.7766; 0.2462 0.2486 0.0272; 0.2434 0.2484 0.5264; 0.2548 0.5052 0.2775; 0.2564 0.5025 0.7775; 0.2456 0.7484 0.0271; 0.4941 0.0050 0.0268; 0.4935 0.0024 0.5275; 0.4940 0.5007 0.5276; 0.5065 0.7498 0.2773; 0.5056 0.7467 0.7756; 0.7562 0.0013 0.2777; 0.7444 0.2468 0.5283; 0.7520 0.5012 0.2767; 0.7577 0.5013 0.7794; 0.7426 0.7516 0.0231; 0.7439 0.7471 0.5278", "O": "0.1468 0.1186 0.1478; 0.1026 0.1213 0.3985; 0.1481 0.1174 0.6486; 0.1036 0.1128 0.8986; 0.0902 0.3629 0.1311; 0.1570 0.3675 0.3838; 0.0866 0.3607 0.6308; 0.1657 0.3537 0.8747; 0.1412 0.6204 0.1488; 0.1006 0.6219 0.3996; 0.1468 0.6167 0.6486; 0.1047 0.6141 0.8981; 0.0931 0.8669 0.1338; 0.1601 0.8673 0.3875; 0.0889 0.8615 0.6341; 0.1616 0.8594 0.8817; 0.3983 0.1365 0.1483; 0.3533 0.1343 0.3979; 0.3979 0.1329 0.6501; 0.3556 0.1314 0.8987; 0.3385 0.3928 0.1301; 0.4078 0.3876 0.3813; 0.3388 0.3875 0.6322; 0.4134 0.3860 0.8843; 0.3985 0.6337 0.1486; 0.3508 0.6352 0.3988; 0.3959 0.6317 0.6486; 0.3543 0.6303 0.9004; 0.3418 0.8886 0.1328; 0.4108 0.8897 0.3807; 0.3386 0.8863 0.6317; 0.4105 0.8859 0.8838; 0.6481 0.1210 0.1495; 0.6028 0.1159 0.3979; 0.6475 0.1149 0.6498; 0.6065 0.1189 0.8994; 0.5901 0.3659 0.1363; 0.6561 0.3610 0.3862; 0.5880 0.3604 0.6354; 0.6614 0.3623 0.8851; 0.6529 0.6210 0.1475; 0.6008 0.6166 0.3981; 0.6476 0.6152 0.6489; 0.6032 0.6180 0.8993; 0.5927 0.8671 0.1328; 0.6607 0.8614 0.3815; 0.5868 0.8576 0.6272; 0.6608 0.8653 0.8772; 0.8964 0.1318 0.1476; 0.8524 0.1331 0.3984; 0.8982 0.1331 0.6508; 0.8553 0.1352 0.9002; 0.8395 0.3921 0.1294; 0.9064 0.3869 0.3830; 0.8373 0.3896 0.6310; 0.9138 0.3885 0.8799; 0.8508 0.6373 0.3894; 0.8968 0.6335 0.6486; 0.8550 0.6310 0.9061; 0.8463 0.8780 0.1380; 0.9103 0.8900 0.3825; 0.8376 0.8898 0.6319; 0.9108 0.8891 0.8835"}}, "notes_on_the_results": {"doubts": ["In r²SCAN no saddle was found near the free path's top, so it has no value there."]}, "run_times": ["tighter r²SCAN+rVV10 relaxations of the phases in our DFT code, 4 runs (95 atoms): 65 to 91 s each on 8 vCPUs (Intel Xeon).", "one route's r²SCAN+rVV10 relaxations and elastic bands in our DFT code, with starts and steps from PET-MAD, 3 runs (95 atoms): 1,477 to 5,285 s each on 4 vCPUs (AMD EPYC).", "a search for paths with PET-MAD, and its r²SCAN+rVV10 saddles in our DFT code (95 atoms): 1,569 s on 8 vCPUs (AMD EPYC).", "a search for paths with PET-MAD, and its r²SCAN+rVV10 saddles in our DFT code (95 atoms): 1,695 s on 16 vCPUs (Intel Xeon).", "r²SCAN+rVV10 single points in our DFT code, with a search for lower electronic states and Bader charges (95 atoms): 1,324 s on 16 vCPUs (AMD EPYC).", "the phases, bands and saddle relaxed again in r²SCAN, in our DFT code, with steps from PET-MAD (95 atoms): 4,801 s on 8 vCPUs (AMD EPYC).", "tighter r²SCAN relaxations of the phases in our DFT code (95 atoms): 195 s on 8 vCPUs (AMD EPYC).", "r²SCAN single points in our DFT code, with a search for lower electronic states (95 atoms): 322 s on 16 vCPUs (AMD EPYC).", "the phases, bands and saddle relaxed again in PBEsol, in our DFT code, with steps from PET-MAD (95 atoms): 1,643 s on 8 vCPUs (AMD EPYC).", "tighter PBEsol relaxations of the phases in our DFT code (95 atoms): 199 s on 8 vCPUs (AMD EPYC).", "PBEsol single points in our DFT code, with a search for lower electronic states (95 atoms): 76 s on 16 vCPUs (AMD EPYC).", "the phases, bands and saddle relaxed again in LDA, in our DFT code, with steps from PET-MAD (95 atoms): 2,454 s on 8 vCPUs (AMD EPYC).", "tighter LDA relaxations of the phases in our DFT code (95 atoms): 160 s on 8 vCPUs (Intel Xeon).", "LDA single points in our DFT code, with a search for lower electronic states (95 atoms): 70 s on 16 vCPUs (AMD EPYC).", "HSE06 single points in our DFT code, with a search for lower electronic states (95 atoms): 75 s on one H200.", "r²SCAN+rVV10 single points in our DFT code, with a search for lower electronic states and Berry phases (95 atoms): 1,484 s on 8 vCPUs (AMD EPYC).", "r²SCAN single points in our DFT code, with a search for lower electronic states and Berry phases (95 atoms): 872 s on 16 vCPUs (AMD EPYC).", "PBEsol single points in our DFT code, with a search for lower electronic states and Berry phases (95 atoms): 352 s on 16 vCPUs (AMD EPYC).", "LDA single points in our DFT code, with a search for lower electronic states and Berry phases (95 atoms): 282 s on 16 vCPUs (AMD EPYC)."]}